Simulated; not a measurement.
{"formula": "CaCoTe2O8", "space_group": "Cmmm", "property": "electric field gradients and quadrupole couplings", "method": {"name": "r²SCAN+U (U = 2.3 eV on Co)", "program": "dft", "known_error": "In our tests on 74 crystals, none a known magnet or with a U, 83 quadrupole couplings lay typically 10% from the measured ones, but small ones can be far off, and in four salts with nearly degenerate d orbitals Fe's Mössbauer splittings were mostly 1.6 to 3 times too large."}, "notes": ["The gradients are for atoms at rest. Vzz is the tensor's principal value of largest size. A coupling is the size of eQVzz/h, for the isotope's tabulated quadrupole moment Q (Stone, IAEA, INDC(NDS)-0833, 2021). A site's number counts its element's sites in the structure's order.", "Spin–orbit coupling is left out, which can move the gradients at and beside Te. In our tests it moved some heavy elements' by next to nothing, and Bi's in Bi₂Se₃ by over half.", "The gradients are those of the magnetic state, whose order, uneven filling of the orbitals or slight distortion can give a site a gradient or an asymmetry that the structure's symmetry forbids. Where it makes a site's atoms differ, the largest is given. An NQR line leaves out the hyperfine field of that order, which would split it.", "The remaining notes are on the crystal's structure and ground state.", "In our tests on oxides, the gap in r²SCAN with a U missed measured ones by 0.5 eV on average, and was about as often too wide as too narrow.", "r²SCAN+U can choose the wrong magnetic order, or give one to a crystal that really has none."], "caution": "Some of these results are doubtful; see the notes after them.", "structure": {"cell": {"a": 6.622, "b": 7.125, "c": 6.241}, "sites": [["Ca", "2a", 0, 0, 0], ["Co", "2d", 0, 0, 0.5], ["Te", "4l", 0, 0.5, 0.2549], ["O", "4i", 0, 0.3264, 0], ["O", "4j", 0, 0.3153, 0.5], ["O", "8o", 0.2202, 0, 0.2642]], "relaxed_in": "r²SCAN+U (U = 2.3 eV on Co)", "starting_structure": "a calculated one from the Alexandria database"}, "values": {"sites": {"Ca": {"Vzz_1e21_V_per_m2": 3.01, "asymmetry": 0.08, "isotope": "43Ca", "quadrupole_coupling_size_MHz": 2.97, "highest_NQR_line_MHz": 0.637}, "Co": {"Vzz_1e21_V_per_m2": 13.1, "asymmetry": 0.79, "Vzz_axis": "along b (towards a neighbouring O)", "isotope": "59Co", "quadrupole_coupling_size_MHz": 133, "highest_NQR_line_MHz": 26.6}, "Te": {"Vzz_1e21_V_per_m2": -24.7, "asymmetry": 0.38}, "O1": {"Vzz_1e21_V_per_m2": 13.7, "asymmetry": 0.81, "isotope": "17O", "quadrupole_coupling_size_MHz": 8.48, "highest_NQR_line_MHz": 2.32}, "O2": {"Vzz_1e21_V_per_m2": -15.3, "asymmetry": 0.56, "isotope": "17O", "quadrupole_coupling_size_MHz": 9.45, "highest_NQR_line_MHz": 2.69}, "O3": {"Vzz_1e21_V_per_m2": 15.5, "asymmetry": 0.01, "isotope": "17O", "quadrupole_coupling_size_MHz": 9.6, "highest_NQR_line_MHz": 2.88}}}, "ground_state": {"method": "r²SCAN+U", "program": "dft", "energy_above_hull_meV_per_atom": 109, "magnetic_order": "antiferromagnetic"}, "notes_on_the_results": {"notes": ["By Löwdin's projections, Co's d orbitals hold 7.17 electrons, and dxy + dx²−y² − (dxz + dyz)/2 − dz² is +0.32, with z along the axis of Vzz. These counts move charge from anions to cations, so they compare only between sites with like neighbours, and to about 0.03 electron. A positive imbalance makes Vzz more positive, but uneven p orbitals, which aren't counted, often outweigh it.", "Where the asymmetry is near 1, Vzz's sign and axis say little.", "The remaining notes are on the crystal's structure and ground state.", "The electrons with a U may settle in several states, and this is the lowest that a search found in this cell."]}, "run_times": {"this_property": ["r²SCAN+U single point with electric field gradients (24 atoms, 128 k-points, spin-polarised): 21 s on 16 vCPUs (AMD EPYC).", "r²SCAN+U single point (24 atoms, 128 k-points, spin-polarised): 41 s on 16 vCPUs (Intel Xeon).", "Together these used 17 vCPU-minutes."]}}